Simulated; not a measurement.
{"formula": "Mg4P6N12S", "space_group": "I-43m", "property": "point defect", "of": {"defect": "N vacancy"}, "method": {"name": "DD-RSH-CAM supercell at one k-point, with the atoms held where r²SCAN left them after a search in PBEsol, and corrected for its size", "program": "VASP 6.6.1, with our DFT code for the band gap and the permittivities, and pydefect 0.10.1 for the correction", "known_error": "Seven anion vacancies' levels were 0.2 eV from measured ones on average."}, "notes": ["The remaining notes are on the crystal's structure and ground state.", "The gap in r²SCAN is typically 20 to 30% too narrow, by our tests."], "caution": "Some of these results are doubtful; see the notes after them.", "structure": {"cell": {"a": 8.285}, "sites": [["Mg", "8c", 0.1713, 0.1713, 0.1713], ["P", "12d", 0.25, 0.5, 0], ["N", "24g", 0.1428, 0.1428, 0.4173], ["S", "2a", 0, 0, 0]], "relaxed_in": "r²SCAN", "starting_structure": "a measured one from the Crystallography Open Database"}, "values": {"host_band_gap_eV": 7.56, "stable_charges": [3, 1, 0, -1, -2], "transition_levels": [{"charges": "+3/+1", "above_valence_band_eV": 1.48, "below_conduction_band_eV": 6.08}, {"charges": "+1/0", "above_valence_band_eV": 3.97, "below_conduction_band_eV": 3.59}, {"charges": "0/-1", "above_valence_band_eV": 4.1, "below_conduction_band_eV": 3.46}, {"charges": "-1/-2", "above_valence_band_eV": 7.24, "below_conduction_band_eV": 0.33}]}, "ground_state": {"method": "r²SCAN", "program": "our DFT code", "energy_above_hull_meV_per_atom": 0, "magnetic_order": "none"}, "notes_on_the_results": {"notes": ["Charges from +3 to −3 were calculated, in a supercell of 92 atoms whose images lie 11.7 Å apart. There, at one mean-value k-point, away from Γ, VASP relaxed 19 defect structures with PBEsol, and then, with r²SCAN, the best at each charge that the defect held. A relaxation stops, often at its first step in the second functional, once it is predicted to gain under 4 meV more in the first or 8 meV in the second, and that gain is counted. One that runs out of steps may have up to 50 meV left. The size correction (after Kumagai and Oba) uses a static permittivity of 7.4.", "VASP then ran DD-RSH-CAM on seven of the defect's structures and on the perfect cell, with the atoms held. Those are the states that were stable in r²SCAN or might become so, and the hybrid hasn't tested any other charge. The valence-band top is the perfect cell's highest level, moved by r²SCAN's step from its k-point to the true top, and the gap of 7.6 eV is DD-RSH-CAM's by our DFT code. DD-RSH-CAM's share of exact exchange falls from 100% at short range to 27% at long range, which is the inverse of the crystal's electronic permittivity, and is half way between at 0.4 Å.", "As the Fermi level rises through the gap, the defect's charge goes from +3 to +1, then 0, then −1, then −2. (+3/+1) lies 1.48 eV above the valence-band top and 6.08 eV below the conduction-band bottom. It takes more than one electron at once (negative U), and there the charge +2 lies 0.37 eV higher. (+1/0) lies 3.97 eV above the valence-band top and 3.59 eV below the conduction-band bottom. (0/−1) lies 4.10 eV above the valence-band top and 3.46 eV below the conduction-band bottom. (−1/−2) lies 7.24 eV above the valence-band top and 0.33 eV below the conduction-band bottom.", "Counting from the valence-band top, the study from r²SCAN's energies, in HSE06's gap of 6.4 eV, has (+3/+1) at 0.57 eV; (+1/0) at 3.14 eV; (0/−1) at 3.35 eV; (−1/−2) at 6.24 eV. That puts (+3/+1) 5.78 eV, (+1/0) 3.21 eV, (0/−1) 3.00 eV and (−1/−2) 0.11 eV below HSE06's conduction-band bottom.", "At a charge of +3, its 2 nearest P (at first 1.63 Å away) move about 0.5 Å outwards. At a charge of +1, its 2 nearest P (at first 1.63 Å away) move about 0.1 Å inwards. At a charge of 0, with one unpaired electron and 56% of the atoms' spin on two P, its 2 nearest P (at first 1.63 Å away) move by under 0.05 Å on average. At a charge of −1, its 2 nearest P (at first 1.63 Å away) move about 0.05 Å outwards. At a charge of −2, with one unpaired electron and 49% of the atoms' spin on one Mg, one S and two N, its 2 nearest P (at first 1.63 Å away) move by under 0.05 Å on average.", "At a charge of +2, DD-RSH-CAM leaves a force of 0.8 eV/Å, net of any in the perfect cell, on an atom of a localised state that misses being stable by 0.37 eV, so that state might gain up to some tenths of an eV by relaxing.", "The charge 0 is stable by only 0.06 eV, which is within this method's error, so it may not be stable at all."]}, "run_times": {"this_property": ["Our DFT code, r²SCAN DFPT permittivity and Born charges with their ground state (23 atoms, 32 k-points, further k-points of its own for the field's response): 8 s on 16 vCPUs (AMD EPYC).", "Our DFT code, RPA@r²SCAN dielectric matrix at one q-point with its ground state (23 atoms, 2 k-points, 1,186 empty bands, 150 eV screening cutoff): 33 s on 16 vCPUs (AMD EPYC).", "Our DFT code, DD-RSH-CAM single point (23 atoms, 3×3×3 k-mesh): 33 s on 16 vCPUs (AMD EPYC).", "Our DFT code, DD-RSH-CAM's screened stand-in single point with band energies (23 atoms, 3×3×3 k-mesh, bands at 2 k-points): 46 s on 16 vCPUs (AMD EPYC).", "Our DFT code, r²SCAN single point (23 atoms, 32 k-points): 11 s on 4 vCPUs (AMD EPYC).", "Our DFT code, HSE06 single point with band energies (23 atoms, 3×3×3 k-mesh, bands at 2 k-points): 33 s on 16 vCPUs (AMD EPYC).", "Our DFT code, r²SCAN single point with band energies (23 atoms, 4×4×4 k-mesh, bands at 4 k-points): 13 s on 4 vCPUs (AMD EPYC).", "Our DFT code, r²SCAN DFPT Γ-point phonons, permittivity and Born charges with their ground state (23 atoms, 32 k-points, further k-points of its own for the field's response): 92 s on 16 vCPUs (Intel Xeon).", "pydefect, finite-size charge corrections, 28 runs: 2 to 4 s each on 4 vCPUs, summing to 69 s.", "Its runs, timed or not, include those on the perfect crystal, and the semilocal search for the defect's structures."]}}